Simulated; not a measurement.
{"formula": "Y2Ni3PtSi4", "space_group": "P-4m2", "property": "relaxed structure and formation energy", "method": {"name": "r²SCAN", "program": "dft", "known_error": "On magnetic metals in our tests, it missed measured formation enthalpies by 0.08 eV per atom and volumes by 2% on average. Its competing phases and elements may have used any of our builds. Put on one zero, their energies agreed within 0.13 meV per atom in nine of ten, but about one magnetic run in fifty ended in another state."}, "notes": ["A learned potential took the relaxation's first steps, and DFT finished it. No distortion of lower symmetry was looked for, except any that an order of spins or orbitals brings, so the crystal may be unstable against one.", "The values with spin–orbit coupling rest on a further run, with no atom moved and the spins started along c. All the others leave it out.", "The hull is built from a list of measured and predicted phases of these elements, in the same method. Most of those were relaxed by a learned potential and then loosely by DFT, which in a few left the potential's cell as it was.", "In our tests the cohesive energies of 22 transition metals missed by 0.4 eV per atom on average, and a compound carries its elements' errors in proportion.", "The states at the Fermi level are averaged over about 0.1 eV.", "A label such as Ni1 counts that element's sites, in the structure's order.", "The formation energy is relative to hcp Y (ferromagnetic in r²SCAN, unlike the real metal; the moments lower that metal by about 40 meV per Y atom), ferromagnetic fcc Ni, fcc Pt and diamond Si.", "Our list of phases has no other structure of this formula, so none was compared."], "caution": "Some of these results are doubtful; see the notes after them.", "structure": {"cell": {"a": 3.962, "c": 9.666}, "sites": [["Y", "2g", 0, 0.5, 0.259], ["Ni", "1a", 0, 0, 0], ["Ni", "2g", 0, 0.5, 0.6213], ["Pt", "1b", 0.5, 0.5, 0], ["Si", "1c", 0.5, 0.5, 0.5], ["Si", "1d", 0, 0, 0.5], ["Si", "2g", 0, 0.5, 0.8572]], "relaxed_in": "r²SCAN", "before_relaxation": {"source": "a calculated one from the Alexandria database", "space_group": "P-4m2", "cell": {"a": 4, "c": 9.669}, "sites": [["Y", "2g", 0, 0.5, 0.2583], ["Ni", "1a", 0, 0, 0], ["Ni", "2g", 0, 0.5, 0.6212], ["Pt", "1b", 0.5, 0.5, 0], ["Si", "1c", 0.5, 0.5, 0.5], ["Si", "1d", 0, 0, 0.5], ["Si", "2g", 0, 0.5, 0.8588]]}}, "values": {"formation_energy_eV_per_atom": -0.954, "energy_above_hull_meV_per_atom": 0, "cohesive_energy_eV_per_atom": 5.61, "band_gap_eV": 0.0, "states_at_fermi_level_per_eV_per_atom": 0.4, "unenhanced_sommerfeld_coefficient_mJ_per_K2_per_mol_of_atoms": 0.94, "density_g_per_cm3": 7.24, "volume_Å3_per_atom": 15.17, "magnetic_order": "ferromagnetic", "kind_of_order_is_decided_in_this_method": false, "net_moment_μB_per_formula_unit": 0.6, "formation_energy_with_spin_orbit_eV_per_atom": -0.952, "band_gap_with_spin_orbit_eV": 0.0, "states_at_fermi_level_with_spin_orbit_per_eV_per_atom": 0.4, "dimensions_of_bonding": 3, "is_polar": false, "nearest_neighbours_Å": {"Ni–Si": 2.28, "Pt–Si": 2.41, "Y–Si": 3.02}, "neighbours": {"Y": "8 Si (4 at 3.02 and 4 at 3.06 Å), 6 Ni (4 at 3.03 and 2 at 3.19 Å) and 2 Pt at 3.19 Å", "Ni1": "4 Si at 2.41 Å, 4 Pt at 2.80 Å and 4 Y at 3.19 Å", "Ni2": "5 Si (1 at 2.28 and 4 at 2.30 Å) and 4 Y at 3.03 Å", "Pt": "4 Si at 2.41 Å, 4 Ni at 2.80 Å and 4 Y at 3.19 Å", "Si1 and Si2": "4 Ni at 2.30 Å, 4 Si at 2.80 Å and 4 Y at 3.06 Å", "Si3": "3 Ni (1 at 2.28 and 2 at 2.41 Å), 2 Pt at 2.41 Å and 4 Y at 3.02 Å"}, "shortest_distances_of_other_pairs_Å": {"Ni–Ni": 3.65, "Y–Y": 3.96, "Pt–Pt": 3.96}, "lowest_mixture_of_other_formulas": [{"formula": "YNi2Si2", "space_group": "I4/mmm", "share_of_atoms": 0.667, "formation_energy_eV_per_atom": -0.873, "structure_is_from": "the Materials Project"}, {"formula": "Y2NiPt3Si4", "space_group": "P-4m2", "share_of_atoms": 0.333, "formation_energy_eV_per_atom": -1.094, "structure_is_from": "Alexandria"}], "energy_above_that_mixture_meV_per_atom": -7}, "notes_on_the_results": {"notes": ["The relaxed crystal is itself among the listed phases, one from Alexandria.", "The magnetic order is undecided, since the lowest states are too close to rank with confidence. DFT often gives a metal weak moments that the real one lacks, so this one's may not be real."]}, "run_times": {"relaxation_and_ground_state": ["The learned potential PET-OMat, first guess at the structure, which DFT may not use (10 atoms): 13 s on 4 vCPUs (AMD EPYC).", "r²SCAN single point, 9 runs: from 11 s (10 atoms, 200 k-points, light settings) to 47 s (20 atoms, 100 k-points, spin-polarised, light settings) on 4 vCPUs (AMD EPYC), summing to 4.4 min.", "r²SCAN single point, 3 runs (spin-polarised): from 19 s (10 atoms, 648 k-points) to 39 s (40 atoms, 81 k-points, light settings) on 16 vCPUs (AMD EPYC), summing to 91 s.", "r²SCAN relaxation, 4 runs (spin-polarised): from 17 s (10 atoms, 256 k-points, 5 steps) to 47 s (20 atoms, 324 k-points, 4 steps) on 16 vCPUs (AMD EPYC), summing to 1.9 min.", "r²SCAN single point, 2 runs (20 atoms, 128 k-points, spin-polarised, light settings): 45 to 61 s each on 16 vCPUs (AMD EPYC).", "r²SCAN single point with band energies (10 atoms, 648 k-points, bands at 156 k-points, spin-polarised): 28 s on 16 vCPUs (AMD EPYC).", "r²SCAN single point with density of states (10 atoms, 150 k-points, 1,200-point k-mesh for the density of states, spin-polarised): 18 s on 16 vCPUs (AMD EPYC).", "r²SCAN+SOC single point with density of states (10 atoms, 150 k-points, 1,200-point k-mesh for the density of states): 40 s on 16 vCPUs (AMD EPYC).", "Together these used 2.1 vCPU-hours."]}}